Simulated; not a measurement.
{"material": "Pm-3m LuPd(100) on Pnnm CuSe₂(010)", "family": "joints between two conductors", "design": {"substrate": "CuSe2", "film": "LuPd", "fit": 1}, "method": "One abrupt interface between two stoichiometric slabs in vacuum, at 0 K, with the film strained to the substrate. Indices are on the axes of each space group's standard setting. Each crystal was relaxed beforehand in r²SCAN+rVV10 in VASP. The learned potential PET-MAD ranked its faces and endings, and with D3 chose the arrangement, and but for magnetic metals and some other magnets set the film's thinning and inner displacements and each slab's far face, which DFT holds as they are. r²SCAN+rVV10 in our DFT code (PAW, 480 eV, dipole correction) relaxed up to 6 Å on each side of the interface, and the same atoms of each slab alone, for up to three pairs of endings. The values are those of the pair with the highest work of separation less the cost of its two cuts, which is the potential's less what the bare slabs gain in DFT.", "check_against_measurements": {"summary": "The works were compared with published values for 30 pairs. The 6 pairs of solid elements, whose values rest on estimated surface energies, were 0.27 J/m² off (root mean square), but the 24 of a metal on a carbide, nitride or boride, mostly measured as liquid drops and then raised by 28% (the median by which the solid metals' calculated surface energies exceed their liquids' measured surface tensions), were 1.3 J/m² too high on average, and their differences hardly beat predicting none (1.15 against 1.26 J/m²). The work functions of 41 faces, nearly all of elements, were 0.31 eV off, and 0.11 eV too low on average. Works between other compounds, and the distance, are unchecked. About a fifth of the library was added after this comparison: most of its magnets, ordered alloys and semimetals, every crystal of over 24 atoms, and those with Pr, Nd or a noble gas.", "properties": {"work of separation": {"bar": "missed, with an error in a change of 1.18 J/m², against a bar of 0.45 and 1.44 for predicting no change", "least_change_taken_as_resolved": "1.45 J/m²"}, "contact potential": {"bar": "missed, with an error in a change of 0.41 eV, against a bar of 0.30 and 0.82 for predicting no change", "least_change_taken_as_resolved": "0.45 eV"}}}, "known_limit": "Where our DFT code holds a lanthanide's 4f shell in the core, it uses pslibrary's PAW files with an added f projector. That projector was set by agreement with VASP, so a repeat in VASP isn't wholly independent.", "warnings": ["The 4f electrons of Lu are held in the core, as for a trivalent atom, by pslibrary's PAW files with an added f projector that was set by agreement with VASP.", "Nothing tests how far the two crystals would react in time, or whether this interface could be grown. Other faces, endings or oxygen contents can give very different values."], "caution": "Some of these results are doubtful; see the notes after them.", "substrate": {"formula": "CuSe2", "space_group": "Pnnm", "lattice_lengths_A": [5.006, 6.195, 3.737], "face": "(010)", "cells_in_the_ending": 1, "outer_planes_before_relaxing": "Se, Cu at 0.7 Å, Se at 1.4 Å", "on_the_relaxed_bare_face": "each element's outermost atom lies at a depth of 0.0 Å for Se and 0.9 Å for Cu", "bare_work_function_eV": 5.24}, "film": {"formula": "LuPd", "space_group": "Pm-3m", "lattice_lengths_A": [3.395, 3.395, 3.395], "face": "(100)", "cells_in_the_ending": 1, "outer_planes_before_relaxing": "Lu, Pd at 1.7 Å", "on_the_relaxed_bare_face": "each element's outermost atom lies at a depth of 0.0 Å for Lu and 1.5 Å for Pd", "note": "The lattice lengths are the unstrained crystal's, and the bare levels the strained film's.", "bare_work_function_eV": 3.78}, "fit": "10 cells of LuPd(100) on 6 of CuSe₂(010), with [012] along [001], in 112.2 Å² and 152 atoms; the film is strained by −1.1% and −1.6% in the plane and +1.7% along its normal", "values": {"work_of_separation_J_per_m2": 4.16, "shortest_distance_across_A": 2.55, "contact_potential_eV": -1.46}, "standard_errors": {}, "definitions": {"work_of_separation_J_per_m2": "The energy to part the interface into two relaxed slabs, with the film still strained.", "shortest_distance_across_A": "The shortest distance between an atom of the substrate and one of the film.", "contact_potential_eV": "The film's work function less the substrate's, on the bare faces that join."}, "search": ["the learned potential PET-MAD, with D3's dispersion, relaxed 32 placings of 2 pairs of endings, and has a work of separation of 3.96 J/m² for this one", "CuSe₂ ends, before relaxing and in one cell of its face, in Se, Cu at 0.7 Å, Se at 1.4 Å", "LuPd ends, before relaxing and in one cell of its face, in Lu, Pd at 1.7 Å"], "other_endings": [], "bonding": "shortest distance across 2.55 Å (Lu–Se, the film's atom first); contacts within 1.17 times their covalent radii and 0.7 Å of both atoms' shortest: Lu–Se 29.4 per nm² at 2.55–3.13 Å, Pd–Se 0.9 per nm² at 2.64 Å, Lu–Cu 4.5 per nm² at 2.79–3.29 Å", "structure": {"cell_A": [[7.474, 0.0, 0.0], [0.0, 15.018, 0.0], [0.0, 0.0, 38.4]], "symbols": "Se Cu Se Se Cu Se Se Cu Se Se Cu Se Se Cu Se Se Cu Se Se Cu Se Se Cu Se Se Cu Se Se Cu Se Se Cu Se Se Cu Se Se Cu Se Se Cu Se Se Cu Se Se Cu Se Se Cu Se Se Cu Se Se Cu Se Se Cu Se Se Cu Se Se Cu Se Se Cu Se Se Cu Se Pd Lu Pd Lu Pd Lu Pd Lu Pd Lu Pd Lu Pd Lu Pd Lu Pd Lu Pd Lu Pd Lu Pd Lu Pd Lu Pd Lu Pd Lu Pd Lu Pd Lu Pd Lu Pd Lu Pd Lu Pd Lu Pd Lu Pd Lu Pd Lu Pd Lu Pd Lu Pd Lu Pd Lu Pd Lu Pd Lu Pd Lu Pd Lu Pd Lu Pd Lu Pd Lu Pd Lu Pd Lu Pd Lu Pd Lu Pd Lu", "substrate_atoms": 72, "positions_from_the_learned_potential_A": [[7.47, 3.91, 6.63], [1.86, 2.55, 7.54], [7.47, 0.89, 7.9], [1.86, 3.47, 9.82], [7.47, 0.02, 10.45], [1.86, 1.56, 11.18], [7.46, 3.99, 12.85], [1.87, 2.46, 13.7], [7.36, 0.9, 14.51], [2.06, 3.4, 16.06], [7.34, 14.52, 16.52], [0.49, 0.71, 18.64], [7.47, 8.92, 6.63], [1.86, 7.56, 7.54], [7.47, 5.89, 7.9], [1.86, 8.47, 9.82], [7.47, 5.03, 10.45], [1.86, 6.57, 11.18], [7.44, 9.18, 12.82], [1.94, 7.51, 13.57], [7.47, 5.99, 14.08], [1.87, 8.04, 15.99], [0.18, 4.92, 16.06], [0.51, 6.17, 18.13], [7.47, 13.93, 6.63], [1.86, 12.56, 7.54], [7.47, 10.9, 7.9], [1.86, 13.48, 9.82], [7.47, 10.03, 10.45], [1.86, 11.57, 11.18], [7.41, 14.12, 12.98], [1.85, 12.56, 13.59], [7.42, 11.06, 14.27], [1.86, 13.32, 16.09], [7.46, 9.28, 15.75], [2.49, 10.68, 18.23], [3.73, 3.91, 6.63], [5.6, 2.55, 7.54], [3.73, 0.89, 7.9], [5.6, 3.47, 9.82], [3.73, 0.02, 10.45], [5.6, 1.56, 11.18], [3.81, 3.99, 12.91], [5.61, 2.4, 13.54], [3.81, 0.88, 14.43], [5.88, 3.42, 16.73], [3.84, 14.56, 16.48], [3.87, 1.23, 18.15], [3.73, 8.92, 6.63], [5.6, 7.56, 7.54], [3.73, 5.89, 7.9], [5.6, 8.47, 9.82], [3.73, 5.03, 10.45], [5.6, 6.57, 11.18], [3.71, 9.15, 12.84], [5.55, 7.57, 13.55], [3.85, 5.87, 14.3], [5.45, 8.23, 15.94], [3.94, 4.8, 16.41], [4.11, 6.06, 18.51], [3.73, 13.93, 6.63], [5.6, 12.56, 7.54], [3.73, 10.9, 7.9], [5.6, 13.48, 9.82], [3.73, 10.03, 10.45], [5.6, 11.57, 11.18], [3.77, 14.09, 12.93], [5.57, 12.47, 13.45], [3.71, 11.02, 14.31], [5.55, 13.01, 17.39], [3.57, 9.63, 16.21], [5.87, 9.21, 18.83], [4.03, 6.4, 31.77], [1.79, 5.65, 30.29], [4.03, 6.4, 28.49], [1.79, 5.65, 26.79], [4.03, 6.41, 25.07], [1.74, 5.59, 23.44], [4.02, 6.61, 21.91], [1.99, 5.57, 20.24], [5.52, 9.41, 31.77], [3.28, 8.65, 30.29], [5.53, 9.41, 28.49], [3.29, 8.66, 26.79], [5.53, 9.41, 25.07], [3.28, 8.71, 23.41], [5.54, 9.38, 21.59], [3.36, 8.48, 19.65], [1.04, 7.9, 31.77], [6.27, 7.15, 30.29], [1.04, 7.91, 28.49], [6.28, 7.16, 26.79], [1.04, 7.91, 25.07], [6.32, 7.23, 23.42], [1.16, 7.98, 21.69], [6.34, 6.74, 20.14], [4.03, 13.91, 31.77], [1.79, 13.16, 30.29], [4.03, 13.91, 28.49], [1.79, 13.16, 26.79], [4.03, 13.91, 25.07], [1.72, 13.23, 23.06], [3.93, 13.78, 21.48], [1.86, 13.36, 18.7], [7.02, 12.41, 31.77], [4.78, 11.66, 30.29], [7.02, 12.41, 28.49], [4.78, 11.66, 26.79], [7.02, 12.41, 25.07], [4.77, 11.64, 23.31], [6.84, 12.4, 21.47], [4.77, 11.6, 19.67], [2.53, 10.91, 31.77], [0.29, 10.16, 30.29], [2.54, 10.91, 28.49], [0.3, 10.16, 26.79], [2.54, 10.91, 25.07], [0.3, 10.23, 23.39], [2.7, 10.85, 21.72], [0.51, 10.26, 20.11], [5.52, 1.9, 31.77], [3.28, 1.14, 30.29], [5.53, 1.9, 28.49], [3.29, 1.15, 26.79], [5.53, 1.9, 25.07], [3.31, 1.17, 23.53], [5.32, 1.76, 21.7], [2.61, 1.13, 20.45], [1.04, 0.4, 31.77], [6.27, 14.66, 30.29], [1.04, 0.4, 28.49], [6.28, 14.67, 26.79], [1.04, 0.4, 25.07], [6.13, 14.58, 23.37], [0.35, 0.08, 21.41], [5.64, 14.75, 19.51], [7.02, 4.9, 31.77], [4.78, 4.15, 30.29], [7.02, 4.9, 28.49], [4.78, 4.15, 26.79], [7.02, 4.9, 25.07], [4.99, 4.22, 23.15], [7.13, 4.13, 21.05], [4.81, 3.56, 19.34], [2.53, 3.4, 31.77], [0.29, 2.65, 30.29], [2.54, 3.4, 28.49], [0.3, 2.65, 26.79], [2.54, 3.4, 25.07], [0.32, 2.48, 23.18], [2.73, 3.45, 21.81], [0.59, 3.37, 18.22]], "relaxed_positions_A": [[7.47, 3.91, 6.63], [1.86, 2.55, 7.54], [7.47, 0.89, 7.9], [1.86, 3.47, 9.82], [7.47, 0.02, 10.45], [1.86, 1.56, 11.18], [7.49, 4.05, 12.95], [1.86, 2.49, 13.48], [7.48, 1.08, 14.4], [2.18, 3.06, 16.73], [8.56, 15.69, 16.5], [0.78, 0.08, 18.85], [7.47, 8.92, 6.63], [1.86, 7.56, 7.54], [7.47, 5.89, 7.9], [1.86, 8.47, 9.82], [7.47, 5.03, 10.45], [1.86, 6.57, 11.18], [7.47, 9.09, 12.94], [1.95, 7.5, 13.63], [7.58, 5.89, 14.41], [1.63, 8.12, 16.17], [0.26, 4.64, 16.41], [0.32, 5.83, 18.61], [7.47, 13.93, 6.63], [1.86, 12.56, 7.54], [7.47, 10.9, 7.9], [1.86, 13.48, 9.82], [7.47, 10.03, 10.45], [1.86, 11.57, 11.18], [7.45, 14.15, 13.04], [1.91, 12.65, 13.51], [7.46, 11.09, 14.26], [2.04, 13.48, 15.91], [7.34, 9.63, 16.01], [2.24, 10.64, 18.69], [3.73, 3.91, 6.63], [5.6, 2.55, 7.54], [3.73, 0.89, 7.9], [5.6, 3.47, 9.82], [3.73, 0.02, 10.45], [5.6, 1.56, 11.18], [3.76, 4.05, 13.05], [5.67, 2.53, 13.44], [3.84, 1.11, 14.19], [5.94, 3.13, 17.07], [3.56, 15.29, 16.32], [4.38, 0.57, 18.54], [3.73, 8.92, 6.63], [5.6, 7.56, 7.54], [3.73, 5.89, 7.9], [5.6, 8.47, 9.82], [3.73, 5.03, 10.45], [5.6, 6.57, 11.18], [3.83, 9.1, 12.87], [5.67, 7.47, 13.67], [3.88, 5.89, 14.51], [5.55, 8.2, 16.31], [4.1, 4.62, 16.55], [4.02, 5.75, 18.81], [3.73, 13.93, 6.63], [5.6, 12.56, 7.54], [3.73, 10.9, 7.9], [5.6, 13.48, 9.82], [3.73, 10.03, 10.45], [5.6, 11.57, 11.18], [3.84, 14.14, 12.89], [5.62, 12.52, 13.43], [3.74, 11.14, 14.23], [5.71, 12.21, 18.56], [3.59, 9.04, 15.29], [5.6, 8.92, 19.7], [3.72, 6.47, 32.24], [1.48, 5.71, 30.75], [3.73, 6.47, 28.95], [1.49, 5.72, 27.26], [3.73, 6.47, 25.53], [1.49, 5.68, 23.85], [3.77, 6.68, 22.41], [1.98, 5.61, 20.64], [5.22, 9.47, 32.24], [2.98, 8.72, 30.75], [5.22, 9.47, 28.95], [2.98, 8.72, 27.26], [5.23, 9.47, 25.53], [2.98, 8.79, 23.79], [5.47, 9.29, 22.31], [3.54, 8.27, 17.97], [0.73, 7.97, 32.24], [5.97, 7.22, 30.75], [0.74, 7.97, 28.95], [5.97, 7.22, 27.26], [0.74, 7.97, 25.53], [6.03, 7.16, 23.94], [0.76, 7.92, 22.24], [6.07, 6.41, 20.64], [3.72, 13.98, 32.24], [1.48, 13.22, 30.75], [3.73, 13.98, 28.95], [1.49, 13.23, 27.26], [3.73, 13.98, 25.53], [1.44, 13.41, 23.61], [3.92, 13.67, 22.18], [3.05, 13.21, 18.24], [6.71, 12.47, 32.24], [4.47, 11.72, 30.75], [6.72, 12.48, 28.95], [4.48, 11.73, 27.26], [6.72, 12.48, 25.53], [4.47, 11.68, 23.93], [6.61, 12.32, 22.32], [4.19, 11.14, 20.63], [2.23, 10.97, 32.24], [-0.01, 10.22, 30.75], [2.23, 10.97, 28.95], [-0.01, 10.22, 27.26], [2.24, 10.97, 25.53], [-0.0, 10.21, 23.93], [2.08, 11.1, 22.42], [0.16, 10.55, 20.39], [5.22, 1.96, 32.24], [2.98, 1.21, 30.75], [5.22, 1.96, 28.95], [2.98, 1.21, 27.26], [5.23, 1.96, 25.53], [2.99, 1.27, 23.9], [5.06, 1.74, 21.98], [2.66, 0.57, 20.75], [0.73, 0.46, 32.24], [5.97, 14.72, 30.75], [0.74, 0.46, 28.95], [5.97, 14.73, 27.26], [0.74, 0.46, 25.53], [5.91, 14.74, 23.85], [0.34, 0.73, 22.15], [6.06, 14.27, 20.32], [6.71, 4.96, 32.24], [4.47, 4.21, 30.75], [6.72, 4.97, 28.95], [4.48, 4.22, 27.26], [6.72, 4.97, 25.53], [4.51, 4.17, 23.32], [6.95, 3.88, 21.45], [4.52, 3.18, 19.48], [2.23, 3.46, 32.24], [-0.01, 2.71, 30.75], [2.23, 3.46, 28.95], [-0.01, 2.71, 27.26], [2.24, 3.47, 25.53], [-0.02, 2.74, 23.85], [2.28, 3.12, 21.77], [0.53, 2.95, 18.81]], "largest_force_eV_per_A": 0.117}, "notes_on_the_results": {"warnings": ["The joined cell has rearranged, moving an atom of Se in CuSe₂ by 3.5 Å and an atom of Lu in LuPd by 2.6 Å, and another search could end elsewhere.", "The crystals have begun to react or mix, and the values include that. These atoms have lost at least half of their shortest bonds to their own crystal, and are bonded to the other: 6 Se of CuSe₂ (from Cu to Lu), 1 Se of CuSe₂ (from Se to Lu), 1 Se of CuSe₂ (from Cu to Pd), 1 Lu of LuPd (from Lu to Se) and 1 Lu of LuPd (from Pd to Se).", "Relaxation hadn't settled in the joined cell (0.12 eV/Å)."]}, "run_times": ["structure search with the learned potential PET-MAD and D3 (152 atoms): 381 s on 16 vCPUs (AMD EPYC).", "r²SCAN+rVV10 relaxation of a slab in our DFT code, 4 runs (80 to 152 atoms): 904 to 9,084 s each on 16 vCPUs (Intel Xeon).", "r²SCAN+rVV10 single point of a slab in our DFT code, 2 runs (80 to 152 atoms): 299 to 3,272 s each on 16 vCPUs (Intel Xeon).", "r²SCAN+rVV10 relaxation of a slab in our DFT code (72 atoms): 130 s on 16 vCPUs (Intel Xeon).", "r²SCAN+rVV10 single point of a slab in our DFT code (72 atoms): 123 s on 16 vCPUs (Intel Xeon)."]}